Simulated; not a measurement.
{"formula": "Ga2Si2O7", "space_group": "P2_1/c", "property": "point defect", "of": {"defect": "Mg on Ga's site"}, "method": {"name": "DD-RSH-CAM supercell at one k-point, with the atoms held where r²SCAN left them after a search in PBEsol, and corrected for its size", "program": "VASP 6.6.1, with our DFT code for the band gap and the permittivities, and pydefect 0.10.1 for the correction", "known_error": "Four deep acceptors' levels were 0.4 to 1.2 eV deeper than measured."}, "notes": ["Charges from +1 to −1 were calculated, in a supercell of 88 atoms whose images lie 9.9 Å apart. There, at one mean-value k-point, away from Γ, VASP relaxed ten defect structures with PBEsol, and then, with r²SCAN, the best at each charge that the defect held. A relaxation stops, often at its first step in the second functional, once it is predicted to gain under 4 meV more in the first or 8 meV in the second, and that gain is counted. One that runs out of steps may have up to 50 meV left. The size correction (after Kumagai and Oba) uses a static permittivity of 6.6 to 10.4 by axis.", "This Mg has no valence electron left to give once the defect's charge is −1, so at +1 the further holes are on the host's atoms. Only the nearest neighbours are listed, so longer bonds may be left out.", "The remaining notes are on the crystal's structure and ground state.", "The gap in r²SCAN is typically 20 to 30% too narrow, by our tests."], "caution": "Some of these results are doubtful; see the notes after them.", "structure": {"cell": {"a": 4.74, "b": 9.414, "c": 5.525, "beta": 102.31}, "sites": [["Ga", "4e", 0.3486, 0.1823, 0.6462], ["Si", "4e", 0.152, 0.6014, 0.3321], ["O", "2a", 0, 0, 0], ["O", "4e", 0.1029, 0.2091, 0.3102], ["O", "4e", 0.2991, 0.5085, 0.1506], ["O", "4e", 0.4044, 0.7018, 0.502]], "relaxed_in": "r²SCAN", "starting_structure": "a calculated one from the Alexandria database"}, "values": {"host_band_gap_eV": 8.03, "stable_charges": [1, 0, -1], "transition_levels": [{"charges": "+1/0", "above_valence_band_eV": 1.58, "below_conduction_band_eV": 6.45}, {"charges": "0/-1", "above_valence_band_eV": 2.94, "below_conduction_band_eV": 5.08}]}, "ground_state": {"method": "r²SCAN", "program": "our DFT code", "energy_above_hull_meV_per_atom": 32, "magnetic_order": "none"}, "notes_on_the_results": {"notes": ["VASP then ran DD-RSH-CAM on three of the defect's structures and on the perfect cell, with the atoms held. Those are the states that were stable in r²SCAN or might become so, and the hybrid hasn't tested any other charge. The valence-band top is the perfect cell's highest level, moved by r²SCAN's step from its k-point to the true top, and the gap of 8.0 eV is DD-RSH-CAM's by our DFT code. DD-RSH-CAM's share of exact exchange falls from 100% at short range to 33% at long range, which is the inverse of the crystal's electronic permittivity, and is half way between at 0.3 Å.", "As the Fermi level rises through the gap, the defect's charge goes from +1 to 0, then −1. (+1/0) lies 1.58 eV above the valence-band top and 6.45 eV below the conduction-band bottom. (0/−1) lies 2.94 eV above the valence-band top and 5.08 eV below the conduction-band bottom.", "Counting from the valence-band top, the study from r²SCAN's energies, in HSE06's gap of 5.8 eV, has (+1/0) at 0.03 eV; (0/−1) at 1.56 eV. That puts (+1/0) 5.80 eV and (0/−1) 4.27 eV below HSE06's conduction-band bottom.", "At a charge of −1, it has 5 O at 1.92 to 2.09 Å, where Ga had 5 O at 1.81 to 2.05 Å. At a charge of 0, with one unpaired electron and 72% of the atoms' spin on one O, it has 5 O at 1.99 to 2.07 Å, where Ga had 5 O at 1.81 to 2.05 Å. At a charge of +1, it has 5 O at 1.95 to 2.12 Å, where Ga had 5 O at 1.81 to 2.05 Å, and lies 0.3 Å off the site, and one O atom has moved 1.1 Å off its site, and two O have formed a bond of 1.50 Å.", "At a charge of 0, DD-RSH-CAM leaves a force of 1.8 eV/Å, net of any in the perfect cell, on an atom, so that state might gain up to some tenths of an eV by relaxing.", "In the study in r²SCAN, the last hole at a charge of +1 is bound hardly more deeply, if at all, than one that traps itself in the perfect crystal, which gains 1.10 eV with its self-interaction avoided. So it may belong or pass to the host, and that charge may not be stable. In our tests on nine oxides of Zn, Cd or main-group metals, DD-RSH-CAM's gap was always wider than the measured one, by 0.7 eV on average. So this gap may be too wide, and levels may lie nearer one edge or both than is given.", "The remaining notes are on the crystal's structure and ground state.", "Learned potentials relaxed some other structures of this formula and put them higher, and DFT didn't calculate them, so one may still be lower."]}, "run_times": {"this_property": ["Our DFT code, r²SCAN DFPT permittivity and Born charges with their ground state (22 atoms, 40 k-points, further k-points of its own for the field's response): 37 s on 4 vCPUs (Intel Xeon 6975P-C).", "Our DFT code, RPA@r²SCAN dielectric matrix at one q-point with its ground state (22 atoms, 3 k-points, 1,005 empty bands, 150 eV screening cutoff): 20 s on 16 vCPUs (AMD EPYC).", "Our DFT code, DD-RSH-CAM single point (22 atoms, 24 k-points): 46 s on 16 vCPUs (AMD EPYC).", "Our DFT code, DD-RSH-CAM's screened stand-in single point with band energies (22 atoms, 24 k-points, bands at 3 k-points): 75 s on 16 vCPUs (AMD EPYC).", "Our DFT code, r²SCAN single point (22 atoms, 40 k-points): 8 s on 4 vCPUs (Intel Xeon 6975P-C).", "Our DFT code, HSE06 single point with band energies (22 atoms, 24 k-points, bands at 3 k-points): 76 s on 16 vCPUs (AMD EPYC).", "Our DFT code, r²SCAN single point with band energies (22 atoms, 90 k-points, bands at 4 k-points): 5 s on 16 vCPUs (AMD EPYC).", "Our DFT code, r²SCAN DFPT Γ-point phonons, permittivity and Born charges with their ground state (22 atoms, 40 k-points, further k-points of its own for the field's response): 28 s on 16 vCPUs (AMD EPYC).", "pydefect, finite-size charge corrections, 11 runs: 2 to 3 s each on 4 vCPUs, summing to 26 s.", "Its runs, timed or not, include those on the perfect crystal, and the semilocal search for the defect's structures."]}}